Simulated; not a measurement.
{"formula": "TaTe4", "space_group": "P4/mcc", "property": "Seebeck coefficient against doping and temperature", "of": {"carriers": "holes"}, "method": {"name": "Boltzmann equation at a constant relaxation time, on r²SCAN's bands with spin–orbit coupling and without rVV10", "program": "The DFT code and BoltzTraP2 26.3.1", "known_error": "In our tests on six undoped semimetals at 300 K, it had the wrong sign in four, and missed the measured coefficients by 9 to 177 μV/K. In later tests with the DFT code on ScAs and WSi₂, whose bands overlap by over 1 eV, it had the right signs, and missed their small coefficients by up to 7 μV/K. Our only test on a doped crystal whose bands overlap by over 0.1 eV in r²SCAN was Cu₃SbSe₄, which is really a semiconductor, and there it missed measured coefficients by up to 340 μV/K."}, "notes": ["Each mass is that of one parabolic band with as many holes and the same conductivity or Seebeck coefficient. Those are of the holes alone, and count the undoped crystal's own among them.", "The values without an axis are for grains of all orientations side by side.", "While one sign of carrier conducts, the coefficient depends on how the relaxation time changes with energy, and not on its length. The second set of values has scattering in proportion to the density of states, which in doped crystals missed measurements by more, nearly always falling short, and sometimes had the wrong sign. Among undoped semimetals it had the measured sign in CoSi, NbP, NbAs, TaAs and ScAs, but on r²SCAN's bands not in Fe₂VAl.", "Doping only moves the Fermi level in the static crystal's bands, which is crude at 10²¹ per cm³. Phonon drag and polarons are left out, and whether the crystal can be so doped or so heated isn't calculated.", "The remaining notes are on the crystal's structure and ground state.", "A real form can lie above another if it is made at high pressure or temperature. DFT can also misrank two forms, as r²SCAN puts rutile above anatase, and hcp Co above bcc."], "caution": "Some of these results are doubtful; see the notes after them.", "structure": {"cell": {"a": 6.551, "c": 6.859}, "sites": [["Ta", "2a", 0, 0, 0.25], ["Te", "8m", 0.1419, 0.3243, 0]], "relaxed_in": "r²SCAN+rVV10", "starting_structure": "a calculated one from the Materials Project"}, "values": {"net_doping_per_cm3": [1e+18, 1e+19, 1e+20, 1e+21], "seebeck_coefficient_microvolt_per_K": {"300 K": [-6, -6, -6, -7], "600 K": [-11, -11, -11, -13], "900 K": [-13, -13, -13, -17]}, "seebeck_coefficient_with_scattering_by_density_of_states_microvolt_per_K": {"300 K": [1, 1, 1, -3], "600 K": [0, 0, 0, -5], "900 K": [2, 2, 1, -5]}, "seebeck_coefficient_by_axis_microvolt_per_K": {"a": {"300 K": [-17, -18, -18, -16], "600 K": [-31, -31, -31, -29], "900 K": [-37, -37, -37, -35]}, "c": {"300 K": [3, 3, 3, 0], "600 K": [5, 5, 4, -2], "900 K": [7, 7, 6, -4]}}, "conductivity_over_relaxation_time_1e18_per_ohm_m_s": {"300 K": [110, 110, 110, 100], "600 K": [110, 110, 110, 100], "900 K": [110, 110, 110, 99]}, "conductivity_over_relaxation_time_by_axis_1e18_per_ohm_m_s": {"a": {"300 K": [73, 73, 72, 57], "600 K": [73, 73, 72, 59], "900 K": [73, 73, 72, 61]}, "c": {"300 K": [180, 180, 180, 180], "600 K": [180, 180, 180, 180], "900 K": [170, 170, 180, 180]}}, "undoped_seebeck_coefficient_microvolt_per_K": {"300 K": -6, "600 K": -11, "900 K": -13}, "undoped_seebeck_coefficient_with_scattering_by_density_of_states_microvolt_per_K": {"300 K": 1, "600 K": 0, "900 K": 2}, "undoped_seebeck_coefficient_by_axis_microvolt_per_K": {"a": {"300 K": -17, "600 K": -31, "900 K": -37}, "c": {"300 K": 3, "600 K": 5, "900 K": 7}}, "undoped_conductivity_over_relaxation_time_1e18_per_ohm_m_s": {"300 K": 110, "600 K": 110, "900 K": 110}, "undoped_conductivity_over_relaxation_time_by_axis_1e18_per_ohm_m_s": {"a": {"300 K": 73, "600 K": 73, "900 K": 73}, "c": {"300 K": 180, "600 K": 180, "900 K": 170}}, "undoped_carriers_of_each_sign_per_cm3": {"300 K": 1.1e+21, "600 K": 1.2e+21, "900 K": 1.2e+21}, "fermi_level_below_the_valence_band_top_eV": {"300 K": [0.44, 0.44, 0.45, 0.54], "600 K": [0.44, 0.44, 0.45, 0.54], "900 K": [0.44, 0.44, 0.45, 0.54]}, "conductivity_mass_in_electron_masses": {"300 K": [0.67, 0.67, 0.68, 0.83], "600 K": [0.68, 0.68, 0.7, 0.84], "900 K": [0.72, 0.72, 0.73, 0.87]}, "seebeck_mass_in_electron_masses": {"300 K": [0.48, 0.48, 0.49, 0.53], "600 K": [0.5, 0.5, 0.51, 0.52], "900 K": [0.52, 0.52, 0.52, 0.51]}, "overlap_of_these_bands_eV": 0.83}, "ground_state": {"method": "r²SCAN+rVV10", "program": "dft", "energy_above_hull_meV_per_atom": 17, "magnetic_order": "none"}, "notes_on_the_results": {"notes": ["The undoped crystal's own electrons and holes change the coefficient by 10 μV/K or more up to 10²¹ per cm³ at 300 K, up to 10²¹ at 600 K and up to 10²¹ at 900 K, and the second set's often at heavier doping and lower temperature too. Those values, of which some even have their sign reversed, hang on the overlap, and on giving electrons and holes the same relaxation time. r²SCAN can close a real gap. HSE06 gives these bands no gap.", "The bands have an overlap of 0.83 eV, against an overlap of 0.92 eV without spin–orbit coupling. A narrow gap or an overlap can change much with the method, and these results with it.", "Within 0.3 eV of their top, the valence bands have maxima at Z (one valley) and at R (2 valleys, 0.03 eV lower). Valleys with a barrier of under 15 meV between them count as one.", "BoltzTraP2 interpolated the bands from 616 k-points that symmetry leaves distinct, and misses further points in and around the overlap by about 5 meV.", "If the real crystal has a gap, even HSE06 may leave it too narrow or closed, since the structure was relaxed without one, which can move the bonds that set it.", "The undoped values hang on the overlap, and the coefficient above all on the assumption that electrons and holes have the same relaxation time. At 300 and 900 K the two sets disagree even in its sign, so the bands alone don't settle it.", "No doping that was calculated gives the coefficient the carriers' own sign, so they have no power factor.", "The remaining notes are on the crystal's structure and ground state.", "The crystal lies 17 meV per atom above another structure of this formula, one from the Materials Project in space group P4/ncc."]}, "run_times": {"this_property": ["r²SCAN single point, 2 runs (10 atoms): 6 s (36 k-points) and 16 s (320 k-points) on 4 vCPUs (AMD EPYC).", "r²SCAN single point with band energies (10 atoms, 150 k-points, bands at 98 k-points): 11 s on 16 vCPUs (AMD EPYC).", "r²SCAN+SOC single point with band energies, 6 runs (10 atoms, 192 k-points): from 21 s (bands at 24 k-points) to 49 s (bands at 119 k-points) on 16 vCPUs (AMD EPYC), summing to 4.1 min.", "BoltzTraP2, band interpolation and Boltzmann transport (10 atoms, 12 bands, 616 irreducible k-points): 12 s on 4 vCPUs (AMD EPYC).", "BoltzTraP2, band interpolation and search for valleys (10 atoms, 12 bands, 616 irreducible k-points): 9 s on 4 vCPUs (AMD EPYC).", "Together these used 71 vCPU-minutes."]}}